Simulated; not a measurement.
{"formula": "VCoIr6", "space_group": "P4/mmm", "property": "orbital make-up of the electronic states", "method": {"name": "r²SCAN, with Löwdin's projections of the states", "program": "our DFT code", "known_error": "In our tests on 61 crystals, our DFT code and VASP agreed within 0.05 eV on a centre and 1 point on a share nine times in ten, but another choice of orbitals often changes a share by 10 to 60% of itself, and typically moves a centre by 0.1 eV, or by 0.3 for an early metal's d and 0.7 for a metal's p."}, "notes": ["Our DFT code projects the states on free atoms' orbitals, made orthogonal by Löwdin's method, and our own script averages over energy, so counts and shares are approximate.", "A shell's centre is the mean energy of the middle 80% of its filled states, over all its element's atoms, and its marks are the means around their 10% and 90% points. Its count includes its share of the bonds, so a formally empty shell has one too.", "Energies are from the Fermi level, and states are counted down to −12 eV, or −17 for V 3d. A shell may have gaps between its marks, so its centre is a mean and needn't be a level. Weight in a distant band can pull a mark far out, and the centre too.", "Densities of states are of both spins, and are converged to about 5%, except beside narrow peaks and in dips. Those at the Fermi level are averaged over about 0.1 eV, so beside a steep edge they take in its tail.", "The rest of the states lies in shells that aren't named, such as most elements' outer s, or in no orbital, as between the atoms. Most metals' empty p shells aren't projected on, so their neighbours' counts and shares take in part of that weight.", "These states are calculated without spin–orbit coupling, which would split Ir 5d.", "The remaining notes are on the crystal's structure and ground state.", "r²SCAN puts the magnetic metals Cr, Fe and Co too low in energy beside many of their compounds, so one that has been made can seem unstable, most of all where that element is among its competing phases.", "r²SCAN can give a metal moments that are too large, or that the real one lacks, and can choose the wrong order."], "structure": {"cell": {"a": 5.372, "c": 3.798}, "sites": [["V", "1a", 0, 0, 0], ["Co", "1c", 0.5, 0.5, 0], ["Ir", "2f", 0, 0.5, 0], ["Ir", "4k", 0.25, 0.25, 0.5]], "relaxed_in": "r²SCAN", "starting_structure": "a calculated one from the Alexandria database"}, "values": {"filled_shells": {"V 3d": {"electrons_per_atom": 3.8, "centre_eV": -2.53, "lower_mark_eV": -5.9, "upper_mark_eV": -0.5}, "Co 3d": {"electrons_per_atom": 7.6, "centre_eV": -2.94, "lower_mark_eV": -5.4, "upper_mark_eV": -0.7}, "Ir 5d": {"electrons_per_atom": 7.9, "centre_eV": -3.66, "lower_mark_eV": -6.4, "upper_mark_eV": -0.9}}, "states_at_the_fermi_level_per_eV_per_atom": 0.78, "mean_states_per_eV_per_atom_in_ranges_from_the_fermi_level": {"−1.5 to 0 eV": 1.08, "−0.3 to 0 eV": 0.84, "0 to 0.3 eV": 0.84, "0 to 1.5 eV": 0.9}, "shares_at_the_fermi_level_percent": {"Ir 5d": 60, "Co 3d": 20, "V 3d": 13, "the rest": 8}, "states_at_the_fermi_level_per_eV_per_atom_of_its_element": {"V 3d": 0.79, "Co 3d": 1.25, "Ir 5d": 0.62}}, "ground_state": {"method": "r²SCAN", "program": "our DFT code", "energy_above_hull_meV_per_atom": 30, "magnetic_order": "antiferromagnetic"}, "notes_on_the_results": {"notes": ["Within 1.5 eV of the Fermi level the density of states, per eV and atom and averaged over about 0.1 eV, is highest (1.46) at the upper end of that range. Within 1.5 eV of the Fermi level it is lowest (0.76) at +1.05 eV."]}, "run_times": {"this_property": ["Our DFT code, r²SCAN single point with density of states (16 atoms, 7×7×7 k-mesh, 12×12×12 k-mesh for the density of states, spin-polarised): 75 s on 16 vCPUs (Intel Xeon)."]}}